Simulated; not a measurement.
{"material": "amorphous Si₂₄S₇₆", "nominal_atomic_percent": {"S": 76.0, "Si": 24.0}, "how_its_cells_were_made": "A learned potential (a NEP) cooled 6 melts of about 100 atoms (starting temperature 1200 K) at 0.7 K/ps, under 0.3 GPa, and another, PET-MAD, annealed them. VASP, in r²SCAN+rVV10 without spin, then relaxed each glass's atoms and volume at 0 K. The melts were cooled under a load, which was chosen to bring six trial glasses near their measured densities. So fast a quench leaves more disorder than a real glass has, and the composition may really crystallise or unmix.", "cell": "Number 2 of 6. One cell's values scatter about the glass's.", "atoms_in_the_cell": {"S": 76, "Si": 24}, "structure": {"method": "A learned potential's quench, last relaxed in r²SCAN+rVV10 by our DFT code.", "cubic_cell_side_angstrom": 14.012, "positions_angstrom": {"S": [[6.77, 4.43, 11.13], [8.55, 8.07, 13.33], [6.44, 9.79, 6.35], [10.0, 7.05, 7.72], [1.87, 9.73, 8.84], [3.63, 5.6, 11.83], [10.87, 3.16, 2.93], [6.46, 9.12, 2.16], [11.39, 7.35, 11.08], [4.86, 12.06, 11.27], [0.34, 5.92, 13.04], [1.25, 8.1, 5.31], [3.28, 2.45, 3.31], [7.38, 8.03, 5.69], [12.79, 3.77, 2.51], [7.66, 11.81, 0.12], [6.78, 4.97, 7.42], [12.5, 6.1, 13.97], [1.2, 0.3, 8.28], [12.86, 5.75, 1.94], [2.2, 9.86, 10.84], [10.66, 13.33, 5.06], [3.22, 7.55, 2.15], [7.35, 1.59, 8.84], [0.84, 1.75, 0.18], [3.4, 10.34, 3.76], [12.5, 10.81, 11.75], [12.79, 8.69, 8.05], [12.42, 1.8, 9.43], [0.32, 0.64, 3.63], [7.25, 3.23, 1.96], [7.97, 12.79, 7.46], [0.36, 5.26, 9.8], [4.29, 0.9, 10.01], [1.32, 12.56, 7.2], [6.37, 2.23, 5.04], [11.78, 1.95, 12.94], [8.57, 5.16, 4.13], [6.13, 6.06, 0.23], [4.39, 7.69, 7.42], [9.77, 10.4, 10.03], [3.68, 13.75, 5.04], [12.4, 12.38, 8.67], [3.78, 2.88, 6.83], [5.7, 9.15, 8.14], [9.41, 0.09, 1.75], [10.03, 10.28, 6.47], [8.74, 6.33, 2.42], [5.7, 0.36, 1.4], [13.24, 10.93, 5.3], [2.52, 13.23, 1.75], [10.39, 4.32, 4.59], [13.04, 13.08, 0.65], [9.76, 3.12, 10.52], [0.21, 4.4, 11.65], [4.2, 10.56, 0.33], [3.58, 7.52, 12.63], [4.92, 5.5, 4.8], [6.92, 9.1, 12.56], [4.61, 2.94, 13.57], [10.49, 10.85, 2.96], [7.76, 1.5, 12.86], [0.24, 13.59, 11.5], [10.15, 9.36, 13.49], [7.41, 12.43, 3.69], [8.6, 0.73, 7.38], [4.03, 8.88, 11.19], [2.79, 11.33, 7.87], [6.8, 12.6, 10.73], [5.9, 12.94, 7.36], [12.56, 5.16, 8.79], [4.15, 13.87, 11.84], [0.13, 9.17, 2.45], [10.08, 13.56, 11.11], [11.75, 7.77, 4.73], [9.36, 4.63, 13.53]], "Si": [[13.39, 0.6, 13.18], [6.3, 10.19, 0.31], [5.89, 6.6, 6.33], [11.25, 11.91, 10.39], [0.6, 0.13, 1.57], [7.85, 4.99, 0.97], [6.07, 13.96, 9.25], [11.17, 11.24, 4.95], [5.53, 3.88, 6.09], [5.39, 4.75, 12.73], [4.29, 1.77, 5.07], [2.01, 8.75, 3.42], [11.03, 1.48, 11.01], [11.72, 7.11, 8.99], [2.46, 0.49, 3.46], [11.16, 8.49, 6.68], [13.49, 8.97, 4.47], [4.35, 9.38, 2.11], [7.45, 13.21, 1.71], [10.94, 9.39, 11.51], [9.52, 12.72, 3.36], [13.5, 14.0, 9.53], [6.39, 2.09, 0.38], [8.37, 3.4, 12.11]]}}, "density": {"method": "The volume that VASP's r²SCAN+rVV10 gave after the learned potential's quench.", "known_error": "It was about 4% under the measured density in 32 chalcogenide glasses and films.", "g_per_cm3": 1.88}, "thermal_conductivity": {"method": "Calculated by the harmonic theory of Allen and Feldman, in r²SCAN+rVV10 without spin, by our plane-wave PAW DFT code. That relaxed the cell's atoms again at its volume, to 0.003 eV/Å, and found its force constants by perturbation theory, at 300 eV and Γ. They were interpolated to 4×4×4 wavevectors, with the long-ranged forces of the Born charges. A mode's diffusivity sums its couplings to the others by the heat flux, and we gave that sum's delta function a Gaussian's standard deviation of 0.77 meV, which is four spacings of the lower half of the modes. The modes have Bose–Einstein statistics, and the structure is frozen at every temperature. Anharmonicity, the long free paths of sound waves, any electrons' heat and a film's interfaces are left out.", "known_error": "It usually reads low, and it failed its check on changes. For about 35 chalcogenide glasses and films at room temperature, it gave a median of about 0.75 of the measured value, and 0.6 to 1.15 for eight in ten. Most bulk selenides read about 0.7, as did Ge₂Sb₂Te₅, the best-measured film, while one laboratory's films and two Te-rich glasses mostly read high. It followed the changes among bulk Ge–Ga–Se glasses, but among like tellurides it did worse than assuming none. Other temperatures are unchecked, and many such glasses soften or crystallise below 600 K.", "cautions": ["Some of these results are doubtful; see the notes after them."], "at_300_k_w_per_m_k": 0.207, "along_x_y_and_z_at_300_k_w_per_m_k": [0.238, 0.188, 0.194], "by_temperature_w_per_m_k": {"100 K": 0.152, "150 K": 0.175, "200 K": 0.19, "250 K": 0.2, "300 K": 0.207, "400 K": 0.215, "500 K": 0.219, "600 K": 0.221}, "notes_on_the_results": {"cautions": ["In this cell, some interpolated modes away from Γ are imaginary, and are left out."]}}, "dielectric_response": {"method": "Perturbation theory in r²SCAN+rVV10 by our DFT code, on one shifted k-point, with the ions' part from the harmonic modes at Γ. One soft mode can dominate that part in a cell.", "known_error": "These weren't checked against measurements, and defect levels in a quenched cell's gap can inflate them. In 99 chalcogenide cells the electronic constant was a median 6% above that of a method in VASP, and the static one 9%.", "electronic_dielectric_constant": 3.76, "static_dielectric_constant": 4.55, "mean_born_charges_e": {"S": -0.73, "Si": 2.31}}, "run_times": ["r²SCAN+rVV10 relaxation, perturbation theory with a field and Allen–Feldman sums in our DFT code (100 atoms): 478 s on 16 vCPUs (AMD EPYC)."]}